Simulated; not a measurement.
{"formula": "Mg3(BO3)F3", "space_group": "P6_3/m", "property": "point defect", "of": {"defect": "O vacancy"}, "method": {"name": "HSE06 supercell at one k-point, with the atoms held where r²SCAN left them after a search in PBEsol, and corrected for its size", "program": "VASP 6.6.1, with our DFT code for the band gap and the permittivities, and pydefect 0.10.1 for the correction", "known_error": "Seven anion vacancies' levels were 0.5 eV from measured ones on average."}, "notes": ["Charges from +2 to −2 were calculated, in a supercell of 120 atoms whose images lie 10.8 Å apart. There, at one mean-value k-point, away from Γ, VASP relaxed nine defect structures with PBEsol, and then, with r²SCAN, the best at each charge that the defect held. A relaxation stops, often at its first step in the second functional, once it is predicted to gain under 4 meV more in the first or 8 meV in the second, and that gain is counted. One that runs out of steps may have up to 50 meV left. The size correction (after Kumagai and Oba) uses a static permittivity of 5.3 to 5.6 by axis.", "The remaining notes are on the crystal's structure and ground state.", "The gap in r²SCAN is typically 20 to 30% too narrow, by our tests."], "caution": "Some of these results are doubtful; see the notes after them.", "values": {"host_band_gap_eV": 7.59, "stable_charges": [2, 1, 0, -1, -2], "further_charges_may_be_stable": true, "transition_levels": [{"charges": "+2/+1", "above_valence_band_eV": 3.46, "below_conduction_band_eV": 4.13}, {"charges": "+1/0", "above_valence_band_eV": 3.87, "below_conduction_band_eV": 3.72}, {"charges": "0/-1", "above_valence_band_eV": 6.93, "below_conduction_band_eV": 0.66}, {"charges": "-1/-2", "above_valence_band_eV": 6.93, "below_conduction_band_eV": 0.66}]}, "structure": {"cell": {"a": 8.806, "c": 3.088}, "sites": [["Mg", "6h", 0.367, 0.0299, 0.25], ["B", "2c", "1/3", "2/3", 0.25], ["O", "6h", 0.1545, 0.6042, 0.25], ["F", "6h", 0.3, 0.2101, 0.25]], "relaxed_in": "r²SCAN", "starting_structure": "a calculated one from the Materials Project"}, "ground_state": {"method": "r²SCAN", "program": "our DFT code", "energy_above_hull_meV_per_atom": 0, "magnetic_order": "none"}, "notes_on_the_results": {"notes": ["VASP then ran HSE06 on five of the defect's structures and on the perfect cell, with the atoms held. Those are the states that were stable in r²SCAN or might become so, and the hybrid hasn't tested any other charge. The valence-band top is the perfect cell's highest level, moved by r²SCAN's step from its k-point to the true top, and the gap of 7.6 eV is HSE06's by our DFT code.", "As the Fermi level rises through the gap, the defect's charge goes from +2 to +1, then 0, then −1, then −2. (+2/+1) lies 3.46 eV above the valence-band top and 4.13 eV below the conduction-band bottom. (+1/0) lies 3.87 eV above the valence-band top and 3.72 eV below the conduction-band bottom. (0/−1) lies 6.93 eV above the valence-band top and 0.66 eV below the conduction-band bottom. (−1/−2) lies 6.93 eV above the valence-band top and 0.66 eV below the conduction-band bottom.", "Counting from the valence-band top, the study from r²SCAN's energies, in the same gap, has (+2/+1) at 3.39 eV; (+1/0) at 3.95 eV; (0/−1) at 6.94 eV; (−1/−2) at 7.02 eV.", "At a charge of +2, its nearest B (at first 1.38 Å away) moves about 0.65 Å outwards. At a charge of +1, with one unpaired electron and 49% of the atoms' spin on one B, its nearest B (at first 1.38 Å away) moves about 0.1 Å outwards. At a charge of 0, its nearest B (at first 1.38 Å away) moves about 0.15 Å inwards. At a charge of −1, with one unpaired electron and 70% of the atoms' spin on two B, two O and three Mg, its nearest B (at first 1.38 Å away) moves about 0.3 Å outwards. At a charge of −2, its nearest B (at first 1.38 Å away) moves about 0.15 Å outwards.", "The study in r²SCAN has these doubts, which the hybrid hasn't tested. With the Fermi level at the valence-band top, F on O's site and a distant vacancy of F together cost 1.0 eV less, so there this vacancy may turn into such a pair.", "The charge −1 is stable by only 0.01 eV, which is within this method's error, so it may not be stable at all. In the study in r²SCAN, the last electron at a charge of −1 and −2 is bound hardly more deeply, if at all, than one that traps itself in the perfect crystal, which gains 1.31 eV with its self-interaction avoided. So it may belong or pass to the host, and those charges may not be stable. HSE06 often makes so wide a gap too narrow, by a few tenths of an eV or, in the widest, by over 2 eV, so levels may lie further from one edge or both than is given, and one just inside the true gap may be missed."]}, "run_times": {"this_property": ["Our DFT code, r²SCAN single point (20 atoms, 72 k-points): 12 s on 4 vCPUs (Intel Xeon).", "Our DFT code, HSE06 single point with band energies (20 atoms, 54 k-points, bands at 1 k-point): 32 s on 16 vCPUs (AMD EPYC).", "Our DFT code, r²SCAN single point with band energies (20 atoms, 160 k-points, bands at 4 k-points): 13 s on 4 vCPUs (Intel Xeon).", "Our DFT code, r²SCAN DFPT Γ-point phonons, permittivity and Born charges with their ground state (20 atoms, 72 k-points, further k-points of its own for the field's response): 29 s on 16 vCPUs (AMD EPYC).", "pydefect, finite-size charge corrections, 16 runs: 2 to 7 s each on 4 vCPUs, summing to 57 s.", "Its runs, timed or not, include those on the perfect crystal, and the semilocal search for the defect's structures."]}}